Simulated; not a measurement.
{"formula": "WCo2Rh", "space_group": "Amm2", "property": "magnetocrystalline anisotropy and orbital moments", "method": {"name": "r²SCAN with spin–orbit coupling, in the projected form, by second variation, summed by tetrahedra, without the spins' canting", "program": "dft", "known_error": "On 20 ferromagnetic metals in our tests, given their measured structures and orders, it had the measured easy direction for 16 and the anisotropy constant within a factor of two for 10, but another order can reverse its sign. r²SCAN has no unique form for spins that can tilt. On 60 random magnets with small cells, in the DFT code but with smearing, older PAW data and coarser k-meshes, the spin–orbit part in its multicollinear form, which we trust less, differed from the projected form's by a median of 21%, and had the other sign for 6."}, "notes": ["With so heavy an element, second variation can be a third off a self-consistent result.", "The anisotropy is for 0 K, and includes the dipolar energy. We haven't tested the orbital moments against measurements.", "The remaining notes are on the crystal's structure and ground state.", "r²SCAN puts the magnetic metals Cr, Fe and Co too low in energy beside many of their compounds, so one that has been made can seem unstable, most of all where that element is among its competing phases.", "r²SCAN can give a metal moments that are too large, or that the real one lacks, and can choose the wrong order."], "structure": {"cell": {"a": 4.219, "b": 5.251, "c": 9.073}, "sites": [["W", "2a", 0, 0, 0], ["W", "2b", 0.5, 0, 0.3419], ["Co", "2a", 0, 0, 0.5077], ["Co", "2b", 0.5, 0, 0.838], ["Co", "4d", 0, 0.2478, 0.7603], ["Rh", "4e", 0.5, 0.2453, 0.5928]], "relaxed_in": "r²SCAN", "starting_structure": "a calculated one from the Open Quantum Materials Database"}, "values": {"anisotropy_constant_MJ_per_m3": 0.15, "anisotropy_energy_meV_per_magnetic_atom": 0.024, "easy_axis": "c", "hard_axis": "a", "direction_is_clear_of_the_k_point_error": true, "orbital_moments_μB": {"spins along c": {"W2": 0.013, "Co1": 0.079, "Co2": 0.071, "Co3": 0.066, "Rh": 0.007}, "spins along b": {"W2": 0.004, "Co1": 0.062, "Co2": 0.054, "Co3": 0.079, "Rh": 0.006}}}, "ground_state": {"method": "r²SCAN", "program": "dft", "energy_above_hull_meV_per_atom": 90, "magnetic_order": "antiferromagnetic", "kind_of_order_is_decided_in_this_method": false}, "notes_on_the_results": {"notes": ["In the calculated order, spins are parallel out to 2.58 Å, and opposed in all of the Co1–Co3 pairs at 2.61 Å and in none at 2.64 Å. An element's sites are numbered as they come in the structure. The real crystal's pattern can be another.", "Spin–orbit coupling is added to the collinear state by second variation. In r²SCAN the spin moments within atomic spheres are W2 ±0.07, Co1 ±1.32, Co2 ±1.33, Co3 ±1.48, Rh ±0.14 μB.", "The easiest direction is c. Spins along b cost 0.0241 meV per magnetic atom more, and along a, the hardest, 0.0833. The barrier between the first two is K = 0.154 MJ/m³, to within about 0.034 from the k-points and how they are summed.", "In meV per magnetic atom, the energy along b less that along c is made of +0.055 from spin–orbit coupling in second variation with smearing, −0.011 from removing the smearing and −0.020 from the dipolar fields between the atoms (without a sample's shape). Half the change in each element's spin–orbit energy is W +0.046, Co +0.013, Rh −0.008. That splits what two elements cause together equally between them, and would add up to the first part if second order were exact.", "Orbital moments are means over a site's atoms, projected on orthogonalised (Löwdin) atomic orbitals, in second variation, and positive where parallel to the atom's spin.", "The dipolar part is summed over the spin density of the run without spin–orbit coupling. It leaves out each atom's field on itself, taking an atom to be all the points that lie nearest to it. With touching spheres as the atoms, it would be −0.019 meV per magnetic atom, in place of −0.020.", "In its projected form, r²SCAN sees the spin density only along the direction that is being tested, so a tilt of the spins away from that direction has no exchange field. Symmetry lets the spins cant when they lie along some of these directions. The projected form leaves out the energy of that canting, which can exceed the whole anisotropy, and reverse its sign.", "The finest k-mesh has 5,832 points. The directions' energies are summed on it by tetrahedra, which have no smearing but converge more slowly with the k-mesh. The density, the spin and orbital moments and the elements' shares have a Gaussian smearing of 0.1 eV. The PAW data and the cutoff, of 561 eV, are the defaults of the DFT code."]}, "run_times": {"this_property": ["r²SCAN single point (16 atoms, 216 k-points, spin-polarised): 26 s on 16 vCPUs (Intel Xeon).", "NumPy and SciPy, dipolar sum over the spin density: 3 s on 16 vCPUs (Intel Xeon).", "r²SCAN single point with force-theorem magnetic anisotropy, continued from the converged state, 2 runs (16 atoms, 216 k-points, spin-polarised): 6.0 min (1,728-point k-mesh for the non-self-consistent bands) and 15 min (5,832-point k-mesh for the non-self-consistent bands) on 16 vCPUs (Intel Xeon).", "Together these used 5.6 vCPU-hours."]}}